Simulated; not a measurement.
{"film": "amorphous Ga–Zn oxide (Ga:Zn = 5:1)", "defect": "an oxygen vacancy", "series": "Oxygen vacancies in amorphous Ga–Zn oxide (Ga:Zn = 5:1), from site to site", "method": "Plane-wave PAW DFT in our DFT code, at the one k-point (¼, ¼, ¼) and at the film's own fixed lattice. r²SCAN found the structures, with the middle of a smooth cutoff at 330 eV in the searches and then at 540 eV. HSE06, DD-PBE0 and HISS are single points at those structures, at 510 eV. DD-PBE0 has 1/ε∞ = 0.309 of exact exchange, by the film's calculated ε∞, and HISS is a double range-separated hybrid. An even number of electrons was relaxed without spin, and then tested for a lower magnetic state in r²SCAN, but in the hybrids only at saddles with a narrow gap. \"HSE06, relaxed\" is no single point, but has each structure converged again in HSE06. At each charge DFT relaxed starting structures about the site, and for a full shell that stayed there a learned potential proposed more. The lowest form at the site was taken, which needn't be the lowest in the cell. Where hops were searched, it then settled, step by step, into any lower minimum that it reaches with its electrons kept, either over less than 0.2 eV or, if that minimum is no hop away, by a way no higher than its lowest hop. Values are for the settled form unless they say otherwise. A vacancy lies at that O site of the perfect film which is left over when all O are matched to those by the least movement, so it can move while trapped electrons stay on some of the same metals. An ionised one often settles at another site, and its main level then includes that move. Annealing, which wasn't done, would let an ionised one find lower sites and the glass close up further about it, and so raise its levels. A formation energy has the Fermi level at the conduction edge, counts O from ½O₂ and H from ½H₂ at rest, and has Kumagai and Oba's correction for a charge's images. A level (q/q′) is the Fermi level at which those charges tie. Levels are counted from the same method's conduction edge in the perfect cell, with its atoms at rest, so a negative one is in the gap and a positive one in the band. That edge is at Γ, from a 2×2×2 mesh. Electrons that spread over more than a quarter of the atoms are the band's, and give no value. Atoms' shares and charges, lengths and harmonic wavenumbers are r²SCAN's. A free energy adds the ideal gas and three modes for each atom that comes or goes, and no other change in the film's vibrations or edges. To see whether the glass itself had relaxed, each full shell's form was undone, with any missing O put back in the best of up to 25 holes. A form one hop away wasn't, and may include such a gain. It's the end of one of the lowest few hops, and others may end lower. In, Ga and Zn count as bonded to O within 2.65, 2.35 and 2.5 Å, and to H within 2.45, 2.2 and 2.25. A bond to O is broken or made if it passes that by 0.15 Å on both sides. Coordinates are in Å from the O, the vacant site, the H or the middle of two H.", "film's_making": "The film is modelled by 8 cubic, periodic and stoichiometric cells of 174 atoms, with no surface and no hydrogen of their own. A learned potential cooled each from a melt, at 10 K/ps from 1,900 to 700 K, at no pressure. r²SCAN relaxed the cells to zero pressure, though a cube keeps a shear stress of about 1 GPa, and aged them: it put a vacancy (neutral, and +2) or a proton at each O, or a hydride beside each metal atom, relaxed, undid that and relaxed again, and kept any form that was over 0.04 eV lower with no O–O or metal–metal bond. A wider search can still find lower ones. A sputtered or ALD film isn't made so, and its structure may differ.", "known_errors": "At 34 sites r²SCAN's search was repeated with twice the effort and another seed. Of their 60 forms, 49 kept their energy within 0.05 eV. Seven came out lower, by up to 0.4 eV (about 30% of r²SCAN's gap), and four higher, by up to 0.75. Forms in five compositions were relaxed again in cells eight times as large, in r²SCAN at the lower cutoff and with no new search. Some bare vacancies then gave their electrons to the band, and fell by 0.4 to 1.5 eV (30% of r²SCAN's gap or more), so the small cell can hold forms that a film wouldn't. They were all three neutral ones whose filled level lay within 0.3 eV of the conduction edge, three of 13 from there to 0.7, and seven of nine at +1 within 0.6, but none of 13 deeper forms. With electrons kept at the defect, 39 levels moved by 0.05 eV (root mean square; 4% of that gap), and 81 formation energies by 0.06, but 20 others, in which more than five atoms move over 0.5 Å, by 0.18 (15%). At the same structures, 16 r²SCAN levels differed in VASP by 0.04 eV, and 40 formation energies by 0.07 (root mean squares; 3 and 5% of the gap). From each method's conduction edge, 29 levels lay on average 0.57 eV higher in r²SCAN than in the RPA with G₀W₀'s edge, and 0.40 higher in HSE06 (19 and 14% of G₀W₀'s gap). DD-PBE0's and HISS's differed from the RPA's by 2 and 5% of it (root mean squares), though their gaps are 17% wider. Where the ionised vacancy barely stays at its site, how far it settles depends on the search. ", "lab_check": "We found no measured thermodynamic level or formation energy of this defect in an amorphous film, so those and their trends with composition are unchecked. In crystalline ZnO, each method makes the vacancy deep, with no stable +1 charge, as is observed. Its filled level's depth there was 32% (1.0 eV) less than its absorption peak's energy in HSE06, which misses our bar of 0.8 eV, and 9 to 11% less in DD-PBE0 and HISS. With no bar set, 53 neutral vacancies' filled levels in amorphous InGaZnO₄ were compared with the mean optical depths of states in two sorts of transistor, which were put down to vacancies only by comparison with DFT. On average HSE06's were 17 and 31% too shallow, DD-PBE0's 36 and 13% too deep, and HISS's within 15%. HSE06's gap of amorphous InGaZnO₄ is 21% under measured ones, and DD-PBE0's and HISS's are 8 to 9% over.", "cell": {"atoms": "Ga60 Zn12 O102", "side_Å": 12.89, "film's_density_g/cm³": 5.2}, "site": "cell 2, site 115 (Ga3), an O that was chosen at random, apart from its cell's others", "that_O_in_the_perfect_film": {"its_metals_(and_how_many_O_each_has)": "Ga at 1.85 Å (4 O), Ga at 1.86 Å (4 O), Ga at 1.97 Å (4 O)", "Bader_charge_e": -1.32, "electron's_potential_energy_over_the_mean_at_O_eV": -0.26, "atoms_within_3.5_Å_xyz": "O 0.00 0.00 0.00; Ga 1.65 -0.79 -0.25; Ga 0.01 1.09 1.50; Ga -1.50 -0.93 -0.89; O -2.65 -0.65 0.58; O 1.66 -2.18 0.90; O -0.51 -2.08 -1.96; O 2.81 0.39 0.67; O -1.77 2.34 -0.07; O 0.38 0.00 2.97; O -2.09 0.34 -2.13; O 2.24 -0.63 -1.98; O -1.60 1.41 2.34; O 0.85 2.74 1.53; O 1.88 2.37 -1.34; Ga -2.91 1.37 1.05; O -1.35 -3.19 0.23"}, "cell's_gap_eV": {"r²SCAN": 2.14, "HSE06": 3.33, "DD-PBE0": 4.63, "HISS": 4.25, "HSE06, relaxed": 3.37}, "calculated_static_permittivity_in_the_correction": 11.0, "charges": [{"charge": "+2", "starting_structures": "30, of which 4 went to another place or bonding", "film's_change": {"furthest_move": "O by 0.96 Å", "move_over_0.5_Å": "7 O, 1 Zn and 4 Ga", "bonds_broken": "5 Ga–O and 1 Zn–O", "bonds_made": "4 Ga–O and 1 Zn–O"}, "atoms_within_3.5_Å_xyz": "O -1.84 -0.69 0.58; O 1.91 0.57 0.78; Ga 0.52 1.16 1.88; Ga 2.09 -0.92 -0.33; Ga -1.88 -1.30 -1.17; O 1.69 -0.36 -2.01; O -1.58 2.28 -0.15; Ga -2.45 1.09 0.95; O 1.66 -2.21 0.86; O -1.93 0.29 -2.18; O -1.29 1.43 2.32; O -0.63 -2.20 -2.17; O 0.48 -0.09 3.24; O 1.89 2.60 -1.38; Ga -2.08 -2.28 1.65", "formation_energy_eV": {"r²SCAN": 5.1, "HSE06": 5.42, "DD-PBE0": 6.54, "HISS": 6.37, "HSE06, relaxed": 5.47}, "of_which_the_images'_correction_in_r²SCAN_eV": 0.46, "a_lower_form_one_hop_away": {"hop": "the vacancy moves", "barrier_in_r²SCAN_eV": 0.63, "formation_energy_eV": {"r²SCAN": 4.54, "HSE06": 4.82, "DD-PBE0": 5.92, "HISS": 5.69, "HSE06, relaxed": 4.86}}}, {"charge": "+1", "starting_structures": "7, of which 1 gave electrons to the conduction band", "trapped_electrons": {"of_the_highest_filled_level": "Ga with 3 O has 43% (and gains 0.57 e)"}, "film's_change": {"furthest_move": "O by 0.67 Å", "move_over_0.5_Å": "3 O, 1 Zn and 1 Ga", "bonds_broken": "2 Ga–O and 1 Zn–O", "bonds_made": "1 Ga–O"}, "trapped_electrons'_Kohn–Sham_level_eV": {"r²SCAN": -1.02, "HSE06": -1.63, "DD-PBE0": -2.78, "HISS": -2.26, "HSE06, relaxed": -1.66}, "formation_energy_eV": {"r²SCAN": 5.02, "HSE06": 5.13, "DD-PBE0": 5.74, "HISS": 5.81, "HSE06, relaxed": 5.16}, "of_which_the_images'_correction_in_r²SCAN_eV": 0.13}, {"charge": "0", "starting_structures": "28, of which 1 gave electrons to the conduction band", "trapped_electrons": {"of_the_highest_filled_level": "Ga with 3 O has 21% (and gains 0.63 e), Ga with 3 O has 21% (and gains 0.59 e)", "closest_of_those_metals": "Ga–Ga at 2.45 Å, against 3.05 in the perfect film"}, "film's_change": {"furthest_move": "O by 0.57 Å", "move_over_0.5_Å": "1 O and 1 Ga", "bonds_broken": "2 Ga–O"}, "atoms_within_3.5_Å_xyz": "Ga 1.47 -0.41 0.03; Ga 0.20 1.01 1.57; O -2.09 -0.67 0.63; Ga -1.87 -1.21 -1.11; O 1.98 -0.49 -1.78; O 1.65 -2.02 0.94; O -1.68 2.26 -0.11; O -2.06 0.30 -2.17; O -0.67 -2.17 -2.06; Ga -2.70 1.19 1.02; O -1.47 1.45 2.36; O 3.00 0.51 0.77; O 0.42 0.02 3.19; O 0.88 2.81 1.62; O 1.91 2.47 -1.32", "trapped_electrons'_Kohn–Sham_level_eV": {"r²SCAN": -1.74, "HSE06": -2.5, "DD-PBE0": -3.67, "HISS": -3.18, "HSE06, relaxed": -2.5}, "formation_energy_eV": {"r²SCAN": 3.79, "HSE06": 3.6, "DD-PBE0": 3.68, "HISS": 3.91, "HSE06, relaxed": 3.59}}], "level_(+2/0)_from_the_conduction_edge_eV": {"r²SCAN": -0.66, "HSE06": -0.91, "DD-PBE0": -1.43, "HISS": -1.23, "HSE06, relaxed": -0.94}, "that_level_with_the_lower_forms_one_hop_away_eV": {"r²SCAN": -0.38, "HSE06": -0.61, "DD-PBE0": -1.12, "HISS": -0.89, "HSE06, relaxed": -0.63}, "stable_charge_at_the_conduction_edge,_before_any_hop": {"r²SCAN": "0", "HSE06": "0", "DD-PBE0": "0", "HISS": "0", "HSE06, relaxed": "0"}, "those_methods_agree_on_it": true, "levels_with_every_charge_at_the_chosen_site_eV": {"(+2/+1)": {"r²SCAN": -0.08, "HSE06": -0.29, "DD-PBE0": -0.81, "HISS": -0.57, "HSE06, relaxed": -0.31}, "(+1/0)": {"r²SCAN": -1.23, "HSE06": -1.53, "DD-PBE0": -2.05, "HISS": -1.9, "HSE06, relaxed": -1.56}}, "correlation_energy_U_there,_the_second_electron's_level_less_the_first's_eV": {"r²SCAN": -1.16, "HSE06": -1.24, "DD-PBE0": -1.24, "HISS": -1.33, "HSE06, relaxed": -1.25}, "note_on_the_runs": "A run of rough relaxations has up to four, with the time of all and the steps of the longest.", "run_times": ["rough r²SCAN relaxations of a search, in our DFT code, 39 runs (173 to 174 atoms): 88 to 2,192 s each on 4 vCPUs (AMD EPYC, Intel Xeon).", "relaxations with a learned potential, and not DFT, 2 runs (173 atoms): 8 s each on one shared H100.", "r²SCAN relaxation and single point, in our DFT code, 4 runs (173 to 174 atoms): 246 to 1,574 s each on 8 vCPUs (Intel Xeon).", "single points in HSE06, DD-PBE0, HISS, with the search for lower states, in our DFT code, 3 runs (173 atoms): 38 to 87 s each on one H100.", "HSE06 relaxation and single point, in our DFT code, 3 runs (173 atoms): 21 to 43 s each on one H100.", "the molecule O₂ in each method, in our DFT code (2 atoms): 44 s on one H200.", "r²SCAN force constants by finite differences, in our DFT code (174 atoms): 209 s on 8 vCPUs (AMD EPYC).", "single points in HSE06, DD-PBE0, HISS, with the search for lower states, in our DFT code (174 atoms): 733 s on 16 vCPUs (AMD EPYC).", "HSE06 relaxation and single point, in our DFT code (174 atoms): 529 s on 16 vCPUs (Intel Xeon).", "single points in r²SCAN, HSE06, DD-PBE0, HISS, with the search for lower states, in our DFT code (174 atoms): 7,914 s on 32 vCPUs (Intel Xeon).", "single points in HSE06, with the search for lower states, in our DFT code (174 atoms): 40 s on one H100."]}